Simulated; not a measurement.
{"formula": "Mg2SiTe4", "space_group": "Pnma", "property": "spin–orbit splittings at the band edges", "method": {"name": "r²SCAN with spin–orbit coupling", "program": "dft", "known_error": "In our tests on 11 semiconductors with no atom heavier than tellurium, r²SCAN's split-off energies were typically 5% under the measured ones (in Carrier and Wei, arXiv:cond-mat/0403409), while its gaps are usually too narrow, and its spin splittings have had only one test against measurement (Sakano et al., arXiv:1205.3005)."}, "notes": ["The bands, and so the gap, were made self-consistent with spin–orbit coupling, with no atom moved.", "The crystal has an inversion, which with time reversal keeps every level twofold, so no band's spins are split.", "The remaining notes are on the crystal's structure and ground state.", "The gap in r²SCAN+rVV10 is typically 20 to 30% too narrow, by our tests.", "With spin–orbit coupling a gap in r²SCAN+rVV10 is usually too narrow, so it needn't be nearer the real one than the gap without."], "caution": "The crystal's structure or ground state is in some doubt; see the notes after the results.", "structure": {"cell": {"a": 14.482, "b": 8.445, "c": 6.802}, "sites": [["Mg", "4a", 0, 0, 0], ["Mg", "4c", 0.2328, 0.25, 0.495], ["Si", "4c", 0.4125, 0.25, 0.9035], ["Te", "4c", 0.072, 0.25, 0.7475], ["Te", "4c", 0.408, 0.25, 0.2701], ["Te", "8d", 0.1688, 0.5165, 0.2456]], "relaxed_in": "r²SCAN+rVV10", "starting_structure": "a guess, made by putting other elements into another crystal's structure, and relaxing or resizing it with learned potentials"}, "values": {"r²SCAN_gap_without_the_coupling_eV": 1.27, "r²SCAN_gap_with_the_coupling_eV": 1.16, "valence_top_at": "Γ", "conduction_bottom_at": "Γ", "valence_spin_splitting_meV": 0, "valence_spin_splitting_coefficient_α_eV_Å": 0, "conduction_spin_splitting_meV": 0, "conduction_spin_splitting_coefficient_α_eV_Å": 0}, "ground_state": {"method": "r²SCAN+rVV10", "program": "dft", "energy_above_hull_meV_per_atom": 10, "magnetic_order": "none"}, "notes_on_the_results": {"notes": ["Without the coupling, neither edge is a threefold level that lies clear of the other bands, so no split-off energy is given.", "The remaining notes are on the crystal's structure and ground state.", "The ground state's band edges weren't searched for again with spin–orbit coupling, so its gap with that may be too wide."]}, "run_times": {"this_property": ["r²SCAN single point (28 atoms, 12 k-points): 22 s on 4 vCPUs (AMD EPYC).", "r²SCAN single point (28 atoms, 48 k-points): 14 s on 16 vCPUs (AMD EPYC).", "r²SCAN single point with band energies, 2 runs (28 atoms, 12 k-points): 18 s (bands at 19 k-points) and 39 s (bands at 72 k-points) on 16 vCPUs (AMD EPYC).", "r²SCAN+SOC single point with band energies (28 atoms, 12 k-points, with a search for the band edges over many further k-points): 39 s on 16 vCPUs (AMD EPYC).", "Together these used 31 vCPU-minutes."]}}